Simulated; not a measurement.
{"material": "amorphous In₁₅Se₆₆S₁₉", "nominal_atomic_percent": {"In": 15.0, "S": 19.0, "Se": 66.0}, "how_its_cells_were_made": "A learned potential (a NEP) cooled 6 melts of about 100 atoms (starting temperature 1200 K) at 0.7 K/ps, under 0.3 GPa, and another, PET-MAD, annealed them. VASP, in r²SCAN+rVV10 without spin, then relaxed each glass's atoms and volume at 0 K. The melts were cooled under a load, which was chosen to bring six trial glasses near their measured densities. So fast a quench leaves more disorder than a real glass has, and the composition may really crystallise or unmix.", "remarks": ["Some of these results are doubtful; see the notes after them."], "cell": "Number 4 of 5. One cell's values scatter about the glass's.", "atoms_in_the_cell": {"In": 16, "S": 19, "Se": 67}, "structure": {"method": "A learned potential's quench, last relaxed in r²SCAN+rVV10 by our DFT code.", "cubic_cell_side_angstrom": 14.21, "positions_angstrom": {"In": [[11.41, 7.02, 11.36], [3.09, 12.91, 13.59], [4.86, 10.58, 1.47], [4.93, 4.67, 0.42], [7.55, 12.81, 13.78], [5.55, 14.11, 2.36], [4.22, 9.16, 12.27], [9.97, 4.23, 9.58], [8.98, 10.03, 10.49], [2.43, 7.1, 1.35], [11.54, 3.88, 13.1], [3.81, 4.29, 3.91], [1.55, 3.22, 1.03], [7.97, 4.57, 12.64], [5.37, 1.57, 12.21], [8.69, 2.13, 1.21]], "S": [[6.68, 13.14, 6.1], [6.48, 9.36, 10.37], [9.45, 11.67, 4.96], [6.28, 7.75, 9.18], [13.73, 2.6, 13.3], [10.98, 6.32, 13.78], [8.18, 2.71, 6.95], [5.2, 10.51, 7.64], [3.42, 7.07, 10.77], [0.77, 0.82, 1.69], [5.21, 11.58, 13.03], [3.6, 0.38, 5.15], [5.14, 8.57, 7.47], [11.29, 10.58, 13.22], [0.77, 11.88, 13.58], [3.93, 2.76, 1.87], [6.51, 0.94, 0.25], [7.7, 3.38, 8.8], [5.82, 7.45, 13.37]], "Se": [[7.22, 0.03, 11.14], [6.34, 1.67, 4.11], [7.28, 11.06, 6.47], [5.47, 4.16, 12.02], [12.47, 12.26, 2.01], [0.23, 4.51, 2.91], [2.71, 9.43, 0.2], [7.69, 6.65, 5.46], [10.54, 9.89, 5.26], [14.02, 13.69, 8.72], [14.19, 13.43, 5.24], [9.14, 7.19, 7.28], [1.45, 3.57, 4.69], [2.56, 10.28, 4.84], [0.84, 10.0, 3.23], [11.29, 1.69, 8.41], [6.67, 8.65, 0.75], [2.34, 5.25, 13.72], [4.66, 6.35, 2.55], [11.22, 8.98, 9.78], [12.86, 1.21, 4.9], [8.01, 8.46, 4.03], [1.31, 0.43, 10.45], [10.44, 4.35, 3.56], [11.95, 10.13, 1.01], [0.39, 5.71, 6.52], [12.18, 10.62, 6.87], [10.72, 13.06, 10.6], [1.98, 2.37, 9.33], [13.66, 13.35, 12.75], [0.86, 9.62, 10.26], [9.95, 14.14, 0.07], [7.65, 4.57, 0.99], [10.63, 5.46, 7.23], [11.23, 3.12, 1.67], [8.61, 1.31, 3.69], [9.56, 2.55, 12.03], [4.45, 9.34, 3.91], [2.53, 6.75, 6.58], [5.11, 0.33, 8.24], [1.35, 7.21, 10.46], [2.89, 10.63, 10.41], [12.46, 4.73, 10.65], [3.87, 5.2, 7.69], [12.93, 2.53, 6.77], [2.92, 1.14, 12.83], [4.35, 2.25, 9.36], [13.99, 7.88, 12.7], [5.51, 13.05, 10.01], [10.38, 13.24, 2.26], [8.8, 6.32, 10.96], [13.24, 0.86, 0.43], [13.72, 9.0, 6.37], [9.22, 12.17, 9.02], [11.18, 6.56, 3.38], [5.24, 4.11, 6.06], [0.61, 7.63, 3.13], [9.43, 0.91, 7.26], [3.33, 12.79, 1.98], [13.04, 6.85, 0.37], [4.78, 12.71, 4.93], [7.15, 11.98, 2.09], [1.88, 14.01, 6.46], [13.35, 7.21, 7.92], [9.0, 10.39, 13.16], [12.84, 12.14, 9.99], [9.37, 7.61, 2.28]]}}, "density": {"method": "The volume that VASP's r²SCAN+rVV10 gave after the learned potential's quench.", "known_error": "It was about 4% under the measured density in 32 chalcogenide glasses and films.", "g_per_cm3": 4.48}, "thermal_conductivity": {"method": "Calculated by the harmonic theory of Allen and Feldman, in r²SCAN+rVV10 without spin, by our plane-wave PAW DFT code. That relaxed the cell's atoms again at its volume, to 0.003 eV/Å, and found its force constants by perturbation theory, at 300 eV and Γ. They were interpolated to 4×4×4 wavevectors. The long-ranged forces of the Born charges are left out in this cell, where the filled and empty levels at that k-point, which may be a defect's, lie within 0.5 eV, and the levels there are smeared by 0.05 eV. A mode's diffusivity sums its couplings to the others by the heat flux, and we gave that sum's delta function a Gaussian's standard deviation of 0.38 meV, which is four spacings of the lower half of the modes. The modes have Bose–Einstein statistics, and the structure is frozen at every temperature. Anharmonicity, the long free paths of sound waves, any electrons' heat and a film's interfaces are left out.", "known_error": "It usually reads low, and it failed its check on changes. For about 35 chalcogenide glasses and films at room temperature, it gave a median of about 0.75 of the measured value, and 0.6 to 1.15 for eight in ten. Most bulk selenides read about 0.7, as did Ge₂Sb₂Te₅, the best-measured film, while one laboratory's films and two Te-rich glasses mostly read high. It followed the changes among bulk Ge–Ga–Se glasses, but among like tellurides it did worse than assuming none. Other temperatures are unchecked, and many such glasses soften or crystallise below 600 K.", "at_300_k_w_per_m_k": 0.149, "along_x_y_and_z_at_300_k_w_per_m_k": [0.162, 0.151, 0.133], "by_temperature_w_per_m_k": {"100 K": 0.137, "150 K": 0.144, "200 K": 0.147, "250 K": 0.148, "300 K": 0.149, "400 K": 0.15, "500 K": 0.15, "600 K": 0.15}}, "notes_on_the_results": {"remarks": ["1 of the 6 melts ended with crystallites or stacked layers, and is left out."]}, "run_times": ["r²SCAN+rVV10 relaxation, perturbation theory and Allen–Feldman sums in our DFT code (102 atoms): 1,083 s on 16 vCPUs (AMD EPYC)."]}